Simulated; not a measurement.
{"title": "On fluorinated wurtzite ZnO(10-10), with 11.9 F per nm², AlCl(CH₃)₂ hands one CH₃ to one Zn atom, and leaves with one of the surface's halogen atoms", "sort": "barrier of a ligand exchange", "process": "A model of a step in thermal atomic layer etching. Materials and reagents are varied systematically, so this pair needn't be a known or workable etch.", "equation": "F* + AlCl(CH₃)₂ → CH₃* + AlFCl(CH₃)", "notation": "A star marks what is bound to the surface. Each gas is the one written molecule, though some would condense or form dimers, as those of Al and Ga do strongly.", "surface": "fluorinated wurtzite ZnO(10-10), with 11.9 F per nm². The reacting atom is one of the top Zn atoms, chosen for its bonds to F. It starts with 4 F and 1 O as neighbours, of which no F is terminal. Only paths that hand the ligand to that atom were searched.", "series": [{"series": "On fluorides and fluorinated surfaces, AlCl(CH₃)₂ hands one CH₃ to a metal atom, and leaves with one of the surface's halogen atoms", "what_changes": "the surface", "here": "fluorinated wurtzite ZnO(10-10), with 11.9 F per nm²"}, {"series": "On fluorinated wurtzite ZnO(10-10), with 11.9 F per nm², a reagent hands one CH₃ to one Zn atom, and leaves with one of the surface's halogen atoms", "what_changes": "the reagent", "here": "AlCl(CH₃)₂"}, {"series": "On fluorinated wurtzite ZnO(10-10), with 11.9 F per nm², a compound of Al hands one CH₃ to one Zn atom, and leaves with one of the surface's halogen atoms", "what_changes": "the ligands that stay", "here": "AlCl(CH₃)₂"}, {"series": "On fluorinated wurtzite ZnO(10-10), with 11.9 F per nm², AlCl(CH₃)₂ hands one CH₃ after another to one Zn atom", "what_changes": "the number that the atom has already", "here": 0}], "method": {"slab": "The slab was cut from the bulk crystal, with 4 bilayers, of which the lowest 2 are held. Some of the top layer's O were each exchanged for two F, at places that were sought with the learned potential PET-MAD and ranked in r²SCAN+rVV10. That layer is an oxyfluoride, with about a quarter of the F below the surface. Its back has the same ending, which is held too. For this record DFT relaxed all but the 72 held atoms of the slab's 144 (Zn₆₄O₄₈F₃₂), in a periodic cell of 12.23 by 12.23 Å at 116° (1.34 nm²) that is 30 Å high.", "dft": "Plane-wave PAW DFT, with a cutoff of 570 eV (around which the plane waves fade out), the Γ point alone, Gaussian smearing of 0.02 eV and a dipole correction. Each gas is one molecule in a box, at the same cutoff. Structures were converged on r²SCAN+rVV10's own forces, to 0.03 eV/Å unless a doubt says otherwise, by our optimiser, in which a learned potential only chooses the next point. Each energy is then a single point with a search for lower electronic states, magnetic ones included. The values in HSE06-D3(BJ), rev-vdW-DF2 and RPBE are such single points on r²SCAN+rVV10's structures, and not those methods' own minima or saddles. RPBE has no dispersion term, so can put a state that dispersion binds, as it does a large adsorbed molecule, far too high.", "search": "Paths were searched with the potential PET-MAD (PET-MAD-S 1.6, learned from r²SCAN without spin), with D3(BJ) added. From 32 choices of reacting atoms it relaxed 273 poses with the bonds half made, tried to climb from 51 of them to saddles, and drove the bonds from 20 other starts, and found 24 paths, repeats included. The choices were of these sorts: Al goes to a bridging F of the same Zn atom; Al goes to a bridging F that isn't bonded to that Zn atom. 6 of the lowest paths were then tried in DFT. The record gives one that runs downhill from the gas if there is one, and otherwise the lowest, preferring those without side reactions. Each saddle has a negative curvature in DFT, and was followed down on both sides. A lower path, or another reaction altogether, may exist. Any barrier between the gas and the path's start wasn't searched for in DFT. Where a path's products lie above its saddle, it was ranked mostly by their energy in the potential. The potential also searched for deeper bound states, from about 30 starts in which the ligand had already passed.", "zero_point_terms": "They are harmonic, from the vibrations of 20 atoms at and around the reacting bonds, with all the others held.", "warnings": "The optimiser's points go through the program's interface for dynamics, which can warn of a trajectory's energy whenever the search jumps to an unrelated structure. A real change of electronic state at a given structure shows against its single point, and is then listed as a doubt."}, "known_errors": ["This sort missed our check against the temperatures at which chlorosilanes begin to exchange Cl for F on fluoride powders, which tests only an order. Over 14 cases, the path's highest point over the free reagent in r²SCAN+rVV10 put 16 of 22 like pairs (73%) in the measured order, where the mark was 75% and chance gives 50%. No other reagent or sort of surface was tested. Si(CH₃)₄, which doesn't react, lay above SiCl₄ on 5 of the 5 fluorides that have both values, where the mark was 5 of 6. No single step's measured barrier was found.", "A search with twice the effort and another seed led DFT to a highest saddle or a product over 0.1 eV lower in 8 of 28 repeated cases (by up to 1.19 eV), and to another sort of outcome in 3. On bare oxides alone, it found a lower one in 4 of 7. A finer k-mesh changed 14 cases' energies by 0.003 eV on average (0.4% of their mean size), and by at most 0.01.", "Molecules and crystals passed our check of the changes between like cases, against measured or tabulated enthalpies, which include the vibrations that these energies lack. r²SCAN+rVV10's mean errors, with their shares of the enthalpies' mean size, were 0.17 eV (5%) for 19 sublimations of halides, 0.10 eV (9%) for 13 gaseous dimers and adducts, 0.31 eV (33%) for 9 gas reactions that each exchange two to four F for Cl (half of it from InF₃ alone) and 0.33 eV (35%) for 4 reactions that form gaseous acetylacetonates. In the first two groups its values mostly lie above the enthalpies. On r²SCAN+rVV10's structures the four shares were 4, 8, 50 and 52% in HSE06-D3(BJ); 11, 10, 39 and 46% in rev-vdW-DF2; 43, 42, 41 and 53% in RPBE; 4, 5, 35 and 24% in ωB97M-V.", "Energies are electronic ones, extrapolated to no smearing, with no zero-point, thermal or entropy terms and no spin–orbit coupling. They hold for this slab and coverage, and the slab's size wasn't varied for this case."], "doubts": ["Some of these results are doubtful; see the notes after them."], "reacting_bonds": {"site_and_mechanism": "Al goes to a bridging F of the same Zn atom", "bonds_to_form": ["C147–Zn131", "Al145–F139"], "bonds_to_break": ["Al145–C147"], "bonds_free_to_break_or_stay": ["F139–Zn131", "F139–Zn136"]}, "outcome": "One saddle was found on the path. This path's largest rise is from the path's end to the products apart. Off this path, a larger rise is the leaving molecule's desorption (with any later settling of the surface), after the exchange, from the most strongly bound state that a separate search found.", "values": [{"quantity": "barrier", "definition": "The energy of the saddle less that of the adsorbed complex. The path itself starts 0.74 eV above the latter, and no barrier between those two was calculated.", "eV": {"r²SCAN+rVV10": 1.1, "HSE06-D3(BJ)": 1.13, "rev-vdW-DF2": 0.99, "RPBE": 0.93}, "agreement": "The slab's 3 methods with dispersion span 0.14 eV, or 13% of r²SCAN+rVV10's value.", "zero_point_term_to_add_eV": {"r²SCAN+rVV10": 0.03}}, {"quantity": "saddle's energy from the gas", "definition": "The energy of the saddle less that of the reactants apart. It's negative where the saddle lies below the gas's level.", "eV": {"r²SCAN+rVV10": -0.94, "HSE06-D3(BJ)": -0.82, "rev-vdW-DF2": -0.7, "RPBE": 0.35}, "agreement": "The slab's 3 methods with dispersion agree on the sign, and span 0.24 eV, or 26% of r²SCAN+rVV10's value. RPBE, without dispersion, has the opposite sign to r²SCAN+rVV10.", "zero_point_term_to_add_eV": {"r²SCAN+rVV10": 0.07}}, {"quantity": "reverse barrier", "definition": "The energy of the saddle less that of the path's end.", "eV": {"r²SCAN+rVV10": 1.45, "HSE06-D3(BJ)": 1.39, "rev-vdW-DF2": 1.31, "RPBE": 1.07}, "agreement": "The slab's 3 methods with dispersion span 0.14 eV, or 10% of r²SCAN+rVV10's value.", "zero_point_term_to_add_eV": {"r²SCAN+rVV10": -0.02}}, {"quantity": "largest rise", "definition": "Each method's own largest rise from one state to a later one, between the reactants and the products, among the path's states that it calculated. In r²SCAN+rVV10 it's from the path's end to the products apart.", "eV": {"r²SCAN+rVV10": 2.01, "HSE06-D3(BJ)": 1.87, "rev-vdW-DF2": 1.58, "RPBE": 0.93}, "agreement": "The slab's 3 methods with dispersion span 0.43 eV, or 21% of r²SCAN+rVV10's value.", "zero_point_term_to_add_eV": {"r²SCAN+rVV10": -0.07}}, {"quantity": "adsorption energy", "definition": "The energy of the adsorbed complex less that of the reactants apart. It's negative where the gas binds. That state is a chemically bound adduct, with Al145–F144 formed. Only places near the reacting sites were searched.", "eV": {"r²SCAN+rVV10": -2.04, "HSE06-D3(BJ)": -1.95, "rev-vdW-DF2": -1.69, "RPBE": -0.59}, "agreement": "The slab's 3 methods with dispersion agree on the sign, and span 0.35 eV, or 17% of r²SCAN+rVV10's value. RPBE, without dispersion, has the same sign as r²SCAN+rVV10.", "zero_point_term_to_add_eV": {"r²SCAN+rVV10": 0.04}}, {"quantity": "reaction energy", "definition": "The energy of the products apart less that of the reactants apart. It's negative where the step releases energy. The surface after was relaxed from this path's end, and may not be in its lowest form.", "eV": {"r²SCAN+rVV10": -0.37, "HSE06-D3(BJ)": -0.34, "rev-vdW-DF2": -0.43, "RPBE": -0.2}, "agreement": "The slab's 3 methods with dispersion agree on the sign, and span 0.09 eV, or 24% of r²SCAN+rVV10's value. RPBE, without dispersion, has the same sign as r²SCAN+rVV10.", "zero_point_term_to_add_eV": {"r²SCAN+rVV10": 0.02}}, {"quantity": "reaction energy before anything leaves", "definition": "The energy of the path's end less that of the reactants apart.", "eV": {"r²SCAN+rVV10": -2.39, "HSE06-D3(BJ)": -2.21, "rev-vdW-DF2": -2.01, "RPBE": -0.73}, "agreement": "The slab's 3 methods with dispersion agree on the sign, and span 0.38 eV, or 16% of r²SCAN+rVV10's value. RPBE, without dispersion, has the same sign as r²SCAN+rVV10.", "zero_point_term_to_add_eV": {"r²SCAN+rVV10": 0.09}}, {"quantity": "desorption energy of what leaves", "definition": "The energy of the products apart less that of the path's end. It includes the surface's relaxation afterwards, and no barrier to it was searched for.", "eV": {"r²SCAN+rVV10": 2.01, "HSE06-D3(BJ)": 1.87, "rev-vdW-DF2": 1.58, "RPBE": 0.53}, "agreement": "The slab's 3 methods with dispersion agree on the sign, and span 0.43 eV, or 21% of r²SCAN+rVV10's value. RPBE, without dispersion, has the same sign as r²SCAN+rVV10.", "zero_point_term_to_add_eV": {"r²SCAN+rVV10": -0.07}}, {"quantity": "reaction energy once the surface has settled", "definition": "The same equation's energy, with the surface after in the lowest form that a separate search found for the ligand on that atom. It was relaxed by DFT, at a cutoff of 570 eV throughout, and no path to it was calculated. This record's doubts don't cover that form. In that form the metal atom has moved by 4.5 Å, and the value includes that. In that form, 1 of the surface's own O has changed site. That state's energy includes this, on which the methods can differ much.", "eV": {"r²SCAN+rVV10": -0.73, "rev-vdW-DF2": -0.8, "RPBE": -0.77, "HSE06-D3(BJ)": -0.64}, "agreement": "The slab's 3 methods with dispersion agree on the sign, and span 0.16 eV, or 22% of r²SCAN+rVV10's value. RPBE, without dispersion, has the same sign as r²SCAN+rVV10."}, {"quantity": "energy of the deepest bound state that a separate search found", "definition": "From the reactants apart. The potential proposed it, and DFT relaxed it. The way into it wasn't calculated. In it the exchange is done, and the molecule that is to leave is still adsorbed. It has the bonds Zn131–C147 1.93, Zn134–Cl146 2.31, F139–Al145 1.69, F144–Al145 1.75, Al145–Cl146 2.23 and Al145–C151 1.93 Å. Zn134 has moved 1.3 Å.", "eV": {"r²SCAN+rVV10": -2.67, "HSE06-D3(BJ)": -2.56, "rev-vdW-DF2": -2.42, "RPBE": -1.47}, "agreement": "The slab's 3 methods with dispersion agree on the sign, and span 0.25 eV, or 9% of r²SCAN+rVV10's value. RPBE, without dispersion, has the same sign as r²SCAN+rVV10."}, {"quantity": "rise from that state", "definition": "The energy of the leaving gas and the surface after the step, less that state's. It is the leaving molecule's desorption (with any later settling of the surface), after the exchange, from the most strongly bound state that a separate search found. It matters only if the molecule reaches that state. The other values count from the path's own states.", "eV": {"r²SCAN+rVV10": 2.29, "HSE06-D3(BJ)": 2.22, "rev-vdW-DF2": 2.0, "RPBE": 1.27}, "agreement": "The slab's 3 methods with dispersion span 0.29 eV, or 13% of r²SCAN+rVV10's value."}], "rate_constants": {"about": "log₁₀ of rates in s⁻¹ over one saddle at one site, by harmonic transition-state theory. Each takes its method's energies, and r²SCAN+rVV10's quantum vibrations of the atoms that the zero-point terms cover, with those under 50 cm⁻¹ raised to that. The spread is that of the methods with dispersion. It isn't the whole error, since tunnelling, other paths, anharmonic motion and the other atoms' entropy are left out. None is given where a barrier is too low for the theory, or from a molecule that the method binds by under 3kT. They haven't been checked against measurements, and aren't rates of growth or etching.", "tables": [{"of": "From the adsorbed complex over the saddle. The molecule can desorb instead, so this doesn't rank gases by how readily they react. The products lie above this saddle, so the whole step can be far slower.", "rates": [{"celsius": 150, "log10_per_second": {"r²SCAN+rVV10": -0.6, "HSE06-D3(BJ)": -1.1, "rev-vdW-DF2": 0.7, "RPBE": 1.3}, "spread_in_decades": 1.8}, {"celsius": 250, "log10_per_second": {"r²SCAN+rVV10": 1.9, "HSE06-D3(BJ)": 1.6, "rev-vdW-DF2": 3.0, "RPBE": 3.5}, "spread_in_decades": 1.4}, {"celsius": 350, "log10_per_second": {"r²SCAN+rVV10": 3.6, "HSE06-D3(BJ)": 3.3, "rev-vdW-DF2": 4.5, "RPBE": 5.0}, "spread_in_decades": 1.2}]}, {"of": "Backwards from the path's end over the saddle. The molecule can desorb instead, so this doesn't rank gases by how readily they react.", "rates": [{"celsius": 150, "log10_per_second": {"r²SCAN+rVV10": -4.1, "HSE06-D3(BJ)": -3.5, "rev-vdW-DF2": -2.5, "RPBE": 0.3}, "spread_in_decades": 1.6}, {"celsius": 250, "log10_per_second": {"r²SCAN+rVV10": -0.8, "HSE06-D3(BJ)": -0.3, "rev-vdW-DF2": 0.5, "RPBE": 2.7}, "spread_in_decades": 1.3}, {"celsius": 350, "log10_per_second": {"r²SCAN+rVV10": 1.4, "HSE06-D3(BJ)": 1.8, "rev-vdW-DF2": 2.5, "RPBE": 4.4}, "spread_in_decades": 1.1}]}]}, "notes": ["The bond Al145–F139 is already made at the path's start, so the reagent is chemically bound there, and any barrier to that bond's forming is unknown."], "states": {"about": "All of these are r²SCAN+rVV10's, unless a key names another method. An atom's number is its place in the cell, and a bonded neighbour is any atom within about 1.3 times the sum of the covalent radii, which at a saddle can be a mere contact. Energies count from the surface before the step, with any arriving gas far away. An imaginary wavenumber is from DFT's curvature along a direction that the optimiser's model gave, so its size is a lower limit. Stiff vibrations are the harmonic ones above 1300 cm⁻¹, of the atoms around the reacting bonds alone. A slab's gap and edges are those of the whole thin slab at its k-points, surface states and underside included, so they aren't the material's own. Where a molecule has no bound empty level, its LUMO is a state of its box. The dipole is the whole cell's, and is positive where its positive end is on top.", "in_order": [{"state": "the surface before the step", "is": "a minimum", "lengths_Å": {"F139–Zn131": 1.92, "F139–Zn136": 1.95}, "bonded_neighbours_Å": {"Zn131": "F139 1.92, F144 1.94, F122 2.08, F107 2.23, O117 2.01", "Zn136": "O128 1.90, O120 2.09, F141 1.94, F139 1.95", "F139": "Zn131 1.92, Zn136 1.95"}, "bader_charges_e": {"Zn131": 1.46, "Zn136": 1.41, "F139": -0.74}, "gap_eV": {"r²SCAN+rVV10": 1.79, "HSE06-D3(BJ)": 3.08}, "band_edges_from_the_vacuum_eV": {"r²SCAN+rVV10": {"highest_filled": -7.93, "lowest_empty": -6.14}, "HSE06-D3(BJ)": {"highest_filled": -8.88, "lowest_empty": -5.8}}, "dipole_e_Å": -0.04}, {"state": "the arriving gas", "is": "a molecule of AlC₂H₆Cl", "lengths_Å": {"Al145–C147": 1.94}, "bonded_neighbours_Å": {"Al145": "C151 1.94, C147 1.94, Cl146 2.11", "C147": "H148 1.09, H150 1.09, H149 1.09, Al145 1.94"}, "bader_charges_e": {"Al145": 2.36, "C147": -0.77}, "homo_lumo_gap_eV": {"r²SCAN+rVV10": 5.82, "HSE06-D3(BJ)": 6.49}}, {"state": "the adsorbed complex", "is": "a minimum off the path, the lowest that was found with the gas whole, which may lie at another site", "energy_eV": -2.04, "lengths_Å": {"Al145–C147": 1.93, "Al145–F144": 1.77, "Cl146–Zn133": 2.38}, "bonded_neighbours_Å": {"Zn133": "O125 1.90, O117 2.03, F138 1.94, Cl146 2.38", "F144": "Al145 1.77, Zn131 2.15", "Al145": "F144 1.77, C147 1.93, C151 1.94, Cl146 2.43", "Cl146": "Zn133 2.38, Zn131 2.49, Al145 2.43", "C147": "H149 1.09, H150 1.09, H148 1.09, Al145 1.93"}, "bader_charges_e": {"Zn133": 1.34, "F144": -0.88, "Al145": 2.42, "Cl146": -0.7, "C147": -0.76, "sum over the atoms from the gas": 0.22}, "gap_eV": {"r²SCAN+rVV10": 1.12, "HSE06-D3(BJ)": 2.08}, "dipole_e_Å": 0.17, "other_bonds_since_the_reactants": "Zn131–Cl146, Zn133–Cl146 and F144–Al145 formed, and Zn133–F144 parted"}, {"state": "the path's start", "is": "a minimum", "energy_eV": -1.3, "lengths_Å": {"C147–Zn131": 2.01, "Al145–F139": 1.74, "Al145–C147": 2.15, "F139–Zn131": 4.33, "F139–Zn136": 1.97}}, {"state": "the saddle", "is": "a saddle", "energy_eV": -0.94, "lengths_Å": {"C147–Zn131": 1.96, "Al145–F139": 1.71, "Al145–C147": 2.72, "F139–Zn131": 3.37, "F139–Zn136": 1.94}, "angles_deg": {"Al145–C147–Zn131": 123, "F139–Zn131–C147": 52, "C147–Al145–F139": 70, "Zn131–F139–Al145": 104, "Zn136–F139–Al145": 122}, "imaginary_wavenumber_per_cm": 99, "bonded_neighbours_Å": {"Zn131": "C147 1.96, F144 1.97, F122 2.28, O117 2.00", "Zn136": "O128 1.84, O120 1.97, F139 1.94, F141 2.02", "F139": "Al145 1.71, Zn136 1.94", "Al145": "F139 1.71, C151 1.92, Cl146 2.08", "C147": "H149 1.09, H148 1.09, H150 1.10, Zn131 1.96"}, "bader_charges_e": {"Zn131": 1.14, "Zn136": 1.37, "F139": -0.87, "Al145": 2.45, "C147": -0.35}, "gap_eV": {"r²SCAN+rVV10": 1.68, "HSE06-D3(BJ)": 2.65}, "dipole_e_Å": 0.27, "other_bonds_since_the_reactants": "F107–Zn131 parted"}, {"state": "the path's end", "is": "a minimum", "energy_eV": -2.39, "lengths_Å": {"C147–Zn131": 1.95, "Al145–F139": 1.74, "Al145–C147": 4.42, "F139–Zn131": 3.83, "F139–Zn136": 1.96}, "bonded_neighbours_Å": {"Zn131": "C147 1.95, F144 1.95, F122 2.24, O117 2.04", "Zn136": "O128 1.87, O120 1.96, F139 1.96, F107 2.07", "F139": "Al145 1.74, Zn136 1.96", "Al145": "F141 1.73, F139 1.74, C151 1.92, Cl146 2.19", "C147": "H149 1.09, H150 1.09, H148 1.09, Zn131 1.95"}, "bader_charges_e": {"Zn131": 1.11, "Zn136": 1.37, "F139": -0.85, "Al145": 2.5, "C147": -0.34}, "gap_eV": {"r²SCAN+rVV10": 1.49, "HSE06-D3(BJ)": 2.4}, "dipole_e_Å": 0.27, "other_bonds_since_the_reactants": "F107–Zn136, Zn130–Cl146 and F141–Al145 formed, and F107–Zn131 and Zn136–F141 parted"}, {"state": "the surface after the step", "is": "a minimum", "lengths_Å": {"C147–Zn131": 1.95}, "stiff_vibrations_per_cm": [1475, 1496, 2893, 3002, 3087], "bonded_neighbours_Å": {"Zn131": "C147 1.95, F144 1.96, F122 2.31, O117 1.99", "Zn136": "O128 1.89, O120 2.05, F141 1.95, F107 2.31", "C147": "H148 1.09, H150 1.10, H149 1.11, Zn131 1.95"}, "bader_charges_e": {"Zn131": 1.16, "Zn136": 1.37, "C147": -0.38}, "gap_eV": {"r²SCAN+rVV10": 1.8, "HSE06-D3(BJ)": 2.97}, "band_edges_from_the_vacuum_eV": {"r²SCAN+rVV10": {"highest_filled": -7.8, "lowest_empty": -6.0}, "HSE06-D3(BJ)": {"highest_filled": -8.64, "lowest_empty": -5.67}}, "dipole_e_Å": 0.06, "other_bonds_since_the_reactants": "F107–Zn136 formed, and F107–Zn131 parted"}, {"state": "the leaving gas", "is": "a molecule of AlCH₃ClF", "lengths_Å": {"Al145–F139": 1.64}, "stiff_vibrations_per_cm": [1443, 1445, 3030, 3101, 3123], "bonded_neighbours_Å": {"F139": "Al145 1.64", "Al145": "F139 1.64, C151 1.92, Cl146 2.09"}, "bader_charges_e": {"F139": -0.89, "Al145": 2.44}, "homo_lumo_gap_eV": {"r²SCAN+rVV10": 6.87, "HSE06-D3(BJ)": 7.4}}]}, "structures": {"about": "Positions in Å of the reacting groups and the atoms that hold them, with the vacuum along +z. The minima and saddles are r²SCAN+rVV10's. The slab is periodic in its plane, so two bonded atoms may be printed a cell apart.", "the path's start": "F107 -1.19 4.57 15.97; O117 0.62 7.20 16.28; O120 -2.92 1.53 16.27; F122 1.83 4.56 16.94; O128 0.19 1.79 17.09; Zn130 -3.23 -0.10 17.38; Zn131 0.31 5.85 17.67; Zn136 -1.56 2.06 17.65; F139 -2.78 3.04 18.85; F141 -2.05 0.53 18.75; F144 1.43 6.88 18.90; Al145 -2.56 4.18 20.14; Cl146 -4.27 5.46 20.19; C147 -1.02 5.19 19.02; H148 -0.89 5.97 19.77; H149 -1.91 5.23 18.39; H150 -0.53 4.24 19.21; C151 -1.92 3.41 21.78; H152 -2.70 2.79 22.24; H153 -1.05 2.76 21.62; H154 -1.63 4.17 22.51", "the saddle": "F107 -1.20 4.41 15.96; O117 0.71 7.23 16.34; O120 -2.93 1.57 16.16; F122 1.78 4.59 16.94; O128 0.29 1.72 17.06; Zn130 -3.26 0.07 17.42; Zn131 0.25 6.01 17.86; Zn136 -1.47 2.20 17.32; F139 -2.17 3.71 18.32; F141 -2.43 1.20 18.79; F144 1.72 6.79 18.92; Al145 -2.37 3.66 20.02; Cl146 -4.29 4.29 20.52; C147 -1.07 5.93 19.31; H148 -0.92 6.84 19.90; H149 -2.13 5.89 19.03; H150 -0.75 5.11 19.97; C151 -1.07 2.78 21.13; H152 -1.49 1.84 21.50; H153 -0.17 2.55 20.57; H154 -0.79 3.39 21.99", "the path's end": "F107 -1.33 4.27 15.96; O117 0.71 7.22 16.30; O120 -2.86 1.63 16.29; F122 1.79 4.57 16.88; O128 0.24 1.79 17.04; Zn130 -3.25 0.08 17.46; Zn131 0.18 5.88 17.74; Zn136 -1.43 2.62 17.21; F139 -1.76 2.88 19.12; F141 -1.88 0.31 19.01; F144 1.55 6.68 18.89; Al145 -2.47 1.58 20.02; Cl146 -4.49 1.62 19.18; C147 -1.41 5.70 18.84; H148 -1.65 6.74 19.10; H149 -2.32 5.21 18.50; H150 -1.08 5.19 19.74; C151 -2.15 1.54 21.91; H152 -2.67 0.71 22.39; H153 -1.09 1.43 22.12; H154 -2.49 2.46 22.40", "the deeper bound state": "F107 -1.28 4.31 15.96; O117 0.64 7.18 16.32; O120 -2.88 1.64 16.16; F122 1.99 4.55 16.88; O128 0.23 1.80 16.96; Zn131 0.23 5.78 17.52; Zn134 -1.53 10.64 18.62; Zn136 -1.46 2.55 17.30; F139 -1.44 7.72 19.06; F141 -2.33 1.57 18.74; F144 1.17 7.65 19.11; Al145 -0.19 7.97 20.17; Cl146 -0.28 10.18 20.51; C147 -0.61 4.58 18.77; H148 -0.55 4.93 19.81; H149 -1.69 4.48 18.58; H150 -0.10 3.61 18.77; C151 -0.10 7.02 21.84; H152 0.55 7.54 22.54; H153 -1.08 6.94 22.31; H154 0.30 6.00 21.73"}, "notes_on_the_results": {"doubts": ["The path's start lies 0.74 eV above the adsorbed complex. No path up to it was converged, so a higher saddle may lie there.", "DFT also converged a saddle 0.26 eV lower, on a proposed path that it didn't follow. That may belong to only a part of the step or lead to a poorer product, or the barrier may be that much lower.", "This path leaves the surface 0.36 eV above its lowest form, so its reaction energy, and any rise to its products, overstate what the exchange has to cost once the metal atom can move."]}, "run_times": ["search for a molecule's low forms with the learned potential OrbMol-v2, 2 runs (7 to 10 atoms): 16 to 21 s each on 8 vCPUs (AMD EPYC).", "search for the step's paths with the learned potential PET-MAD and D3(BJ) (154 atoms): 7,528 s on 16 vCPUs (AMD EPYC).", "r²SCAN+rVV10 relaxation, with the learned potential PET-MAD choosing the steps, 14 runs (144 to 154 atoms): 44 to 248 s each on 16 vCPUs (AMD EPYC, AMD EPYC 9755, Intel Xeon).", "r²SCAN+rVV10 single point, with a search for lower electronic states, 17 runs (144 to 154 atoms): 85 to 245 s each on 16 vCPUs (AMD EPYC, AMD EPYC 9755, Intel Xeon).", "r²SCAN+rVV10 relaxation of a molecule in the DFT code, with the learned potential PET-MAD choosing the steps, 3 runs (7 to 10 atoms): 19 to 35 s each on 8 vCPUs (AMD EPYC).", "r²SCAN+rVV10 single point of a molecule in the DFT code, with a search for lower electronic states, 5 runs (7 to 10 atoms): 25 to 54 s each on 8 vCPUs (AMD EPYC).", "r²SCAN+rVV10 search for saddles and their ends in the DFT code, with the learned potential PET-MAD choosing the steps (154 atoms): 2,704 s on 16 vCPUs (AMD EPYC).", "rev-vdW-DF2 single point of a molecule in the DFT code, with a search for lower electronic states, 4 runs (7 to 10 atoms): 18 to 37 s each on 8 vCPUs (AMD EPYC).", "RPBE single point of a molecule in the DFT code, with a search for lower electronic states, 4 runs (7 to 10 atoms): 11 to 24 s each on 8 vCPUs (AMD EPYC).", "HSE06-D3(BJ) single point of a molecule in the DFT code, with a search for lower electronic states, 4 runs (7 to 10 atoms): 32 to 42 s each on 8 vCPUs (AMD EPYC).", "rev-vdW-DF2 single point, with a search for lower electronic states, 4 runs (144 to 154 atoms): 48 to 131 s each on 16 vCPUs (AMD EPYC, Intel Xeon).", "RPBE single point, with a search for lower electronic states, 4 runs (144 to 154 atoms): 33 to 111 s each on 16 vCPUs (AMD EPYC).", "HSE06-D3(BJ) single point, with a search for lower electronic states, 3 runs (144 to 154 atoms): 15 to 28 s each on one H100.", "rev-vdW-DF2 single points on 4 structures in the DFT code, with a search for lower electronic states (154 atoms): 375 s on 16 vCPUs (AMD EPYC).", "RPBE single points on 4 structures in the DFT code, with a search for lower electronic states (154 atoms): 282 s on 16 vCPUs (AMD EPYC).", "HSE06-D3(BJ) single points on 4 structures in the DFT code, with a search for lower electronic states (154 atoms): 69 s on one H200.", "r²SCAN+rVV10 force constants by finite differences in the DFT code, 5 runs (144 to 154 atoms): 906 to 1,962 s each on 16 vCPUs (AMD EPYC).", "r²SCAN+rVV10 force constants by finite differences in the DFT code, 2 runs (7 to 10 atoms): 221 to 241 s each on 8 vCPUs (AMD EPYC).", "search for bound states with the learned potential PET-MAD and D3(BJ) (154 atoms): 396 s on 16 vCPUs (AMD EPYC).", "ωB97M-V single point, with a search for lower electronic states (154 atoms): 40 s on one H100.", "search for low forms with the learned potential PET-MAD and D3(BJ), 4 runs (141 to 147 atoms): 1,595 to 4,819 s each on 16 vCPUs (AMD EPYC).", "search for low forms with the learned potential PET-MAD and D3(BJ) (144 atoms): 1,918 s on 32 vCPUs (AMD EPYC).", "HSE06-D3(BJ) single point, with a search for lower electronic states (144 atoms): 15 s on one H200.", "ωB97M-V single point, with a search for lower electronic states (144 atoms): 29 s on one H200.", "r²SCAN+rVV10 relaxation of a molecule in the DFT code, with the learned potential OrbMol-v2 choosing the steps, 2 runs (7 to 10 atoms): 19 to 20 s each on 16 vCPUs (AMD EPYC).", "a run of the DFT code that needed more memory, 2 runs (7 to 10 atoms): 33 to 47 s each on 8 vCPUs (AMD EPYC).", "ωB97M-V single point of a molecule in the DFT code, with a search for lower electronic states, 2 runs (7 to 10 atoms): 16 to 17 s each on one H200."]}